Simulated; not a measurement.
{"formula": "C9H10N4O", "space_group": "P-1", "property": "spin–orbit splittings at the band edges", "method": {"name": "r²SCAN with spin–orbit coupling", "program": "dft", "known_error": "In our tests on 11 semiconductors with no atom heavier than tellurium, r²SCAN's split-off energies were typically 5% under the measured ones (in Carrier and Wei, arXiv:cond-mat/0403409), while its gaps are usually too narrow, and its spin splittings have had only one test against measurement (Sakano et al., arXiv:1205.3005)."}, "notes": ["The bands, and so the gap, were made self-consistent with spin–orbit coupling, with no atom moved.", "The crystal has an inversion, which with time reversal keeps every level twofold, so no band's spins are split.", "Coordinates of k are in the reciprocal axes of the conventional cell.", "The remaining notes are on the crystal's structure and ground state.", "In a crystal of molecules, the gap in r²SCAN+rVV10 was typically 35 to 45% narrower than by G₀W₀ in our tests."], "values": {"r²SCAN_gap_without_the_coupling_eV": 3.71, "r²SCAN_gap_with_the_coupling_eV": 3.71, "valence_top_at": "Γ", "conduction_bottom_at": "zone-boundary point k = (0, 0, 0.5)", "valence_spin_splitting_meV": 0, "valence_spin_splitting_coefficient_α_eV_Å": 0, "conduction_spin_splitting_meV": 0, "conduction_spin_splitting_coefficient_α_eV_Å": 0}, "structure": {"cell": {"a": 6.952, "b": 7.766, "c": 9.439, "alpha": 107.72, "beta": 89.69, "gamma": 111.68}, "sites": [["C", "2i", 0.0118, 0.2796, 0.0582], ["C", "2i", 0.0154, 0.4815, 0.7226], ["C", "2i", 0.0346, 0.2358, 0.5], ["C", "2i", 0.0734, 0.6573, 0.4178], ["C", "2i", 0.2154, 0.5156, 0.7795], ["C", "2i", 0.235, 0.2688, 0.5568], ["C", "2i", 0.3234, 0.4088, 0.6963], ["C", "2i", 0.3739, 0.0959, 0.3407], ["C", "2i", 0.4733, 0.0817, 0.8282], ["H", "2i", 0.0391, 0.6568, 0.0154], ["H", "2i", 0.0393, 0.876, 0.6067], ["H", "2i", 0.134, 0.2325, 0.0106], ["H", "2i", 0.121, 0.8439, 0.9301], ["H", "2i", 0.228, 0.6809, 0.4616], ["H", "2i", 0.2324, 0.2501, 0.2748], ["H", "2i", 0.2901, 0.6234, 0.8871], ["H", "2i", 0.3446, 0.1301, 0.1369], ["H", "2i", 0.4177, 0.1081, 0.5534], ["H", "2i", 0.478, 0.4331, 0.7415], ["O", "2i", 0.1034, 0.4231, 0.2022], ["N", "2i", 0.2911, 0.1447, 0.2393], ["N", "2i", 0.3483, 0.1554, 0.4856], ["N", "2i", 0.4264, 0.1486, 0.9453], ["N", "2i", 0.4869, 0.984, 0.3075]], "relaxed_in": "r²SCAN+rVV10", "starting_structure": "a measured one from the Crystallography Open Database"}, "ground_state": {"method": "r²SCAN+rVV10", "program": "dft", "energy_above_hull_meV_per_atom": 208, "magnetic_order": "none"}, "notes_on_the_results": {"notes": ["Without the coupling, neither edge is a threefold level that lies clear of the other bands, so no split-off energy is given.", "The remaining notes are on the crystal's structure and ground state.", "Its volume ends 8% smaller and its cell's b ends 8% shorter than in the measured structure from which it began. The calculation leaves out thermal and zero-point expansion."]}, "run_times": {"this_property": ["r²SCAN single point, 2 runs (48 atoms): 5 s (24 k-points) and 15 s (100 k-points) on 16 vCPUs (AMD EPYC).", "r²SCAN single point with band energies, 2 runs (48 atoms, 24 k-points): 12 s (bands at 22 k-points) and 25 s (bands at 106 k-points) on 16 vCPUs (AMD EPYC).", "r²SCAN+SOC single point with band energies (48 atoms, 24 k-points, with a search for the band edges over many further k-points): 19 s on 16 vCPUs (AMD EPYC).", "Together these used 20 vCPU-minutes."]}}